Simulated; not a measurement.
{"formula": "TiTe5", "space_group": "Cmcm", "property": "surface energy and work function", "of": {"face": "(0 2 1)", "termination": "half a plane of Te, with half a plane of Te at 0.15 Å and Te at 0.60 Å beneath it as cut"}, "method": {"name": "r²SCAN+rVV10 on a slab", "program": "dft", "known_error": "In our r²SCAN tests, work functions were 0.2 eV too low on average and up to 0.7 (37 faces of 16 crystals), and five elements' mean surface energies within 21% of measurement; compounds' are untested."}, "notes": ["The surface stress is rough: in our test on one face of a metal, it went from 0.8 to 1.9 N/m with the mesh and the thickness.", "Layers, chains or molecules can stay where the learned potential left them, with forces under the limit, so the outer atoms' moves are unsure.", "The cut isn't flat, but goes round some atoms.", "The cut breaks 1.7 Ti–Te (2.89 Å) bonds per nm², besides 3.3 Te–Te (3.21 Å) contacts, for the two new faces together.", "The slab is bare and stoichiometric. A learned potential (PET-OMat) chose its cut and starting positions, from which r²SCAN+rVV10 relaxed it. A reconstruction may have been missed, and no other thickness was tried.", "The values leave out spin–orbit coupling."], "caution": "The crystal's structure or ground state is in some doubt; see the notes after the results.", "structure": {"cell": {"a": 3.903, "b": 14.422, "c": 13.619}, "sites": [["Ti", "4c", 0, 0.1863, 0.25], ["Te", "4c", 0, 0.8339, 0.25], ["Te", "8f", 0, 0.2901, 0.0683], ["Te", "8f", 0, 0.4247, 0.6504]], "relaxed_in": "r²SCAN+rVV10", "starting_structure": "a calculated one, made by putting other elements into a structure from the Materials Project or the Crystallography Open Database and relaxing it with the learned potential PET-OMat", "slab": {"atoms": 48, "thickness_A": 12.7, "surface_cell": {"a": 3.9, "b": 30.82, "gamma": 90.0}}}, "values": {"surface_energy_J_per_m2": 0.24, "work_function_eV": 4.62, "tensile_surface_stress_averaged_over_directions_N_per_m": 0.2, "outer_atoms_move_out_from_slab_middle_A": {"Te": -0.24}}, "ground_state": {"method": "r²SCAN+rVV10", "program": "dft", "energy_above_hull_meV_per_atom": 5, "magnetic_order": "none"}, "notes_on_the_results": {"notes": ["The remaining notes are on the crystal's structure and ground state.", "The ground state's bands, in r²SCAN+rVV10, touch or overlap only slightly, and that functional can close a real gap."]}, "run_times": {"this_property": ["The learned potential PET-OMat, first guess at the structure, which DFT may not use (12 atoms): 9 s on 4 vCPUs (Intel Xeon).", "The learned potential PET-OMat, screening and relaxations of candidate slabs, 3 runs (at most 112 atoms): from 51 s (1 face) to 3.8 min (13 faces) on 16 vCPUs, summing to 6.0 min.", "r²SCAN+rVV10 relaxation in a fixed cell (24 atoms, 30 k-points, cell with vacuum, 4 steps): 62 s on 4 vCPUs (Intel Xeon 6975P-C).", "r²SCAN+rVV10 relaxation in a fixed cell, 2 runs (20 k-points, cell with vacuum): 2.5 min (36 atoms, 10 steps) and 6.8 min (48 atoms, 11 steps) on 16 vCPUs (Intel Xeon).", "r²SCAN+rVV10 single point, 3 runs (cell with vacuum): from 17 s (24 atoms, 56 k-points) to 1.9 min (48 atoms, 28 k-points) on 16 vCPUs, summing to 3.7 min.", "r²SCAN+rVV10 single point, 3 runs: from 2.0 min (12 atoms, 504 k-points) to 4.7 min (12 atoms, 532 k-points) on 4 vCPUs, summing to 10 min.", "Together these used 5.8 vCPU-hours.", "These runs were for 3 cuts of its faces together."]}}